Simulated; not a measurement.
{"formula": "GaAl3P4", "space_group": "P-43m", "property": "surface energy and band edges", "of": {"face": "(1 0 0)", "terminations": ["Ga (out of GaAl), with 2 P at 1.37 Å beneath it as cut", "Al (out of GaAl), with 2 P at 1.37 Å beneath it as cut"]}, "method": {"name": "r²SCAN on a slab, with HSE06 for the band edges that are marked so", "program": "dft", "known_error": "In our tests on ten faces, ionisation energies were on average 0.4 eV off in HSE06 and 0.8 in r²SCAN, and up to 1.1 and 1.7 too low (MgO), and seven faces' affinities 0.3 and 0.4 eV off on average, and up to 0.9 and 1.2; the surface energy is untested."}, "notes": ["The band edges are the crystal's own, and leave out the face's states in the gap, which either side may hold.", "The cut shares one plane's atoms unevenly between the two sides, and a face that ends in a whole plane can have very different values.", "The cut breaks 6.7 Al–P (2.37 Å) and 6.7 Ga–P (2.37 Å) bonds per nm², for the two new faces together.", "The slab's two sides differ, so its energy and stress are their means, and any pair of numbers is in the order of the terminations.", "The slab is bare and stoichiometric. A learned potential (PET-OMat) chose its cut and starting positions, from which r²SCAN relaxed it, with its middle held. A reconstruction may have been missed.", "The remaining notes are on the crystal's structure and ground state.", "The gap in r²SCAN is typically 20 to 30% too narrow, by our tests."], "caution": "Some of these results are doubtful; see the notes after them.", "values": {"mean_surface_energy_J_per_m2": 1.36, "ionisation_energy_eV": [5.52, 5.58], "electron_affinity_eV": [3.58, 3.64], "ionisation_energy_hse06_eV": [5.72, 5.82], "electron_affinity_hse06_eV": [3.41, 3.51], "empty_surface_states_below_conduction_bottom_eV": 0.6, "mean_tensile_surface_stress_averaged_over_directions_N_per_m": -0.3, "outer_atoms_move_out_from_slab_middle_A": [{"Ga": -1.12}, {"Al": -1.24}]}, "structure": {"cell": {"a": 5.474}, "sites": [["Ga", "1a", 0, 0, 0], ["Al", "3c", 0, 0.5, 0.5], ["P", "4e", 0.2502, 0.2502, 0.2502]], "relaxed_in": "r²SCAN", "starting_structure": "an ordered model of a disordered alloy, made by putting other elements into a structure from the Materials Project or the Crystallography Open Database and relaxing it with the learned potential PET-OMat", "slab": {"atoms": 32, "thickness_A": 21.9, "surface_cell": {"a": 5.47, "b": 5.47, "gamma": 90.0}}}, "ground_state": {"method": "r²SCAN", "program": "dft", "energy_above_hull_meV_per_atom": 3, "magnetic_order": "none"}, "notes_on_the_results": {"notes": ["Relaxing moves Al atoms by up to 1.2 Å, so the values are of a face that has rearranged, and may no longer end as it was cut."]}, "run_times": {"this_property": ["The learned potential PET-OMat, first guess at the structure, which DFT may not use (8 atoms): 8 s on 4 vCPUs (Intel Xeon).", "The learned potential PET-OMat, screening and relaxations of candidate slabs, 3 runs (at most 128 atoms): from 39 s (1 face) to 2.6 min (9 faces) on 16 vCPUs (Intel Xeon), summing to 4.3 min.", "r²SCAN single point, 8 runs (cell with vacuum): from 16 s (40 atoms, 12 k-points) to 2.0 min (64 atoms, 50 k-points) on 16 vCPUs (AMD EPYC), summing to 4.9 min.", "r²SCAN single point, 12 runs: from 5 s (8 atoms, 80 k-points) to 37 s (8 atoms, 1,350 k-points) on 4 vCPUs (AMD EPYC), summing to 3.5 min.", "r²SCAN relaxation in a fixed cell, 6 runs (cell with vacuum): from 7 s (24 atoms, 9 k-points, 4 steps) to 1.9 min (128 atoms, 4 k-points, 9 steps) on 16 vCPUs, summing to 3.6 min.", "r²SCAN single point with band energies, 3 runs (cell with vacuum): from 17 s (32 atoms, 16 k-points, bands at 24 k-points) to 1.9 min (128 atoms, 4 k-points, bands at 12 k-points) on 16 vCPUs (AMD EPYC), summing to 2.8 min.", "r²SCAN single point with band energies (8 atoms, 54 k-points, bands at 1 k-point): 5 s on 4 vCPUs (AMD EPYC).", "HSE06 single point with band energies (8 atoms, 54 k-points, bands at 1 k-point): 12 s on 16 vCPUs (Intel Xeon).", "HSE06 single point, 3 runs (cell with vacuum): from 90 s (24 atoms, 6 k-points) to 9.6 min (80 atoms, 2 k-points) on 16 vCPUs (AMD EPYC), summing to 13 min.", "Together these used 7.9 vCPU-hours.", "These runs were for 4 cuts of its faces together."]}}